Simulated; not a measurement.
{"formula": "AgGaO2", "space_group": "R-3m", "property": "relaxed structure and ground state", "method": {"name": "r²SCAN", "program": "VASP 6.6.1", "in_general": "The crystal is relaxed with density functional theory in VASP, a plane-wave PAW code, using r²SCAN, a meta-GGA functional, with spin. DFT starts from a learned potential's guess (PET-MAD or PET-OMat) where that lies near the starting structure, and from the starting structure too where the guess goes far. A few collinear magnetic orders are tried wherever a moment survives, and the relaxation keeps the starting symmetry unless such an order lowers it. All this is at 0 K, for perfectly ordered crystals, without zero-point energy, spin–orbit coupling, a Hubbard U or long-range dispersion forces. VASP gives the energies, forces and stresses, and our own optimiser moves the atoms and the cell, with the stress corrected for the finite cutoff."}, "values": {"volume_Å3_per_atom": 12.02, "density_g_per_cm3": 7.24, "formation_energy_eV_per_atom": -1.414, "cohesive_energy_eV_per_atom": 4.24, "band_gap_eV": 1.07, "least_direct_gap_eV": 2.28, "magnetic_order": "none"}, "structure": {"cell": {"a": 2.989, "c": 18.633}, "sites": [["Ag", "3a", 0, 0, 0], ["Ga", "3b", 0, 0, 0.5], ["O", "6c", 0, 0, 0.1127]], "relaxed_in": "r²SCAN", "starting_structure": "a calculated one from the Open Quantum Materials Database", "before_relaxation": {"space_group": "R-3m", "cell": {"a": 2.991, "c": 18.741}, "sites": [["Ag", "3a", 0, 0, 0], ["Ga", "3b", 0, 0, 0.5], ["O", "6c", 0, 0, 0.1125]]}}, "notes_on_the_results": {"notes": ["Relaxed AgGaO₂: space group R-3m, 4 atoms in the primitive cell, 12.02 Å³ per atom, 7.24 g/cm³", "Neighbours: Ag has 2 O at 2.10 Å (180° apart) and 6 Ag at 2.99 Å. Ga has 6 O at 2.00 Å [GaO₆ octahedron, angles 83 to 97°]. O has 3 Ga at 2.00 Å and 1 Ag at 2.10 Å. The shortest Ga–Ga distance is 2.99 Å and Ag–Ga 3.55 Å.", "Formation energy: −1.414 eV per atom, from fcc Ag (space group Fm-3m), α-Ga (space group Cmce) and O₂ molecules.", "Magnetism: no moments. No lower state came from starting with parallel or opposed spins.", "Band gap (r²SCAN): 1.07 eV, indirect, from the zone-boundary point k = (0, 0.5, 1) to Γ. The least direct gap is 2.28 eV, at Γ. Here k is in the reciprocal axes of the conventional cell."]}, "run_times": {"this_calculation": ["VASP, r²SCAN single point, 5 runs: from 24 s (4 atoms, 128 k-points, light settings) to 2.5 min (8 atoms, 64 k-points, spin-polarised, light settings) on 4 vCPUs (AMD EPYC), summing to 4.7 min.", "The learned potential PET-OMat, finite-difference Hessian to precondition DFT's relaxation (4 atoms): 14 s on 4 vCPUs (AMD EPYC).", "VASP, r²SCAN relaxation (4 atoms, 100 k-points, 2 steps): 57 s on 4 vCPUs (AMD EPYC).", "VASP, r²SCAN single point with band energies (4 atoms, 256 k-points, bands at 171 k-points): 72 s on 4 vCPUs (AMD EPYC).", "Together these used 28 vCPU-minutes."]}}